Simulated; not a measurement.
{"formula": "AlMo4Te4Se4", "space_group": "F-43m", "property": "electric field gradients and quadrupole couplings", "method": {"name": "r²SCAN", "program": "dft", "known_error": "In our tests on 74 crystals, none a known magnet or with a U, 83 quadrupole couplings lay typically 10% from the measured ones, but small ones can be far off, and in four salts with nearly degenerate d orbitals Fe's Mössbauer splittings were mostly 1.6 to 3 times too large."}, "notes": ["The gradients are for atoms at rest. Vzz is the tensor's principal value of largest size. A coupling is the size of eQVzz/h, for the isotope's tabulated quadrupole moment Q (Stone, IAEA, INDC(NDS)-0833, 2021).", "Spin–orbit coupling is left out, which can move the gradients at and beside Te. In our tests it moved some heavy elements' by next to nothing, and Bi's in Bi₂Se₃ by over half.", "The remaining notes are on the crystal's structure and ground state.", "r²SCAN can choose the wrong magnetic order, or give one to a crystal that really has none."], "caution": "The crystal's structure or ground state is in some doubt; see the notes after the results.", "structure": {"cell": {"a": 10.758}, "sites": [["Al", "4a", 0, 0, 0], ["Mo", "16e", 0.4051, 0.4051, 0.4051], ["Te", "16e", 0.137, 0.137, 0.137], ["Se", "16e", 0.6301, 0.6301, 0.6301]], "relaxed_in": "r²SCAN", "starting_structure": "a calculated one, made by putting other elements into a structure from the Materials Project or the Crystallography Open Database and relaxing it with the learned potential PET-OMat"}, "values": {"sites": {"Al": {"Vzz_1e21_V_per_m2": 0.23, "asymmetry": 0.31, "isotope": "27Al", "quadrupole_coupling_size_MHz": 0.812, "highest_NQR_line_MHz": 0.239}, "Mo": {"Vzz_1e21_V_per_m2": -2.64, "asymmetry": 0.61, "Vzz_axis": "along ⟨110⟩", "isotope": "95Mo", "quadrupole_coupling_size_MHz": 1.4, "highest_NQR_line_MHz": 0.396}, "Te": {"Vzz_1e21_V_per_m2": 6.62, "asymmetry": 0.1}, "Se": {"Vzz_1e21_V_per_m2": -9.74, "asymmetry": 0.23}}}, "ground_state": {"method": "r²SCAN", "program": "dft", "energy_above_hull_meV_per_atom": 6, "magnetic_order": "ferromagnetic", "kind_of_order_is_decided_in_this_method": false}, "notes_on_the_results": {"notes": ["By Löwdin's projections, Mo's d orbitals hold 5.27 electrons, and dxy + dx²−y² − (dxz + dyz)/2 − dz² is −0.12, with z along the axis of Vzz. These counts move charge from anions to cations, so they compare only between sites with like neighbours, and to about 0.03 electron. A positive imbalance makes Vzz more positive, but uneven p orbitals, which aren't counted, often outweigh it.", "The gradients are those of the magnetic state, whose order, uneven filling of the orbitals or slight distortion can give a site a gradient or an asymmetry that the structure's symmetry forbids. Where it makes a site's atoms differ, the largest is given. Vzz runs from −2.64 to −2.51 at Mo, from +6.16 to +6.62 at Te and from −9.74 to −8.87 at Se. An NQR line leaves out the hyperfine field of that order, which would split it.", "The remaining notes are on the crystal's structure and ground state.", "The magnetic order is undecided, since the lowest states are too close to rank with confidence.", "A distortion to a lower symmetry strains the crystal by up to 0.9% and shifts atoms by up to 0.05 Å, which is averaged out in the structure that is given.", "In r²SCAN, a gap as narrow as this crystal's is often half the real one, or less."]}, "run_times": {"this_property": ["r²SCAN single point with electric field gradients (13 atoms, 5×5×5 k-mesh, spin-polarised): 36 s on 16 vCPUs (AMD EPYC).", "r²SCAN single point (13 atoms, 5×5×5 k-mesh, spin-polarised): 48 s on 16 vCPUs (AMD EPYC).", "Together these used 22 vCPU-minutes."]}}